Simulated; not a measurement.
{"title": "PCl₃(g) → PCl₂* + Cl*, at two neighbouring rebonded atoms at a step's foot (bare Si and bare Si) on otherwise H-covered Si(001)-2×1 with rebonded SB steps", "sort": "dissociative adsorption", "process": "epitaxy on Si from the vapour, or its doping, pretreatment or contamination", "equation": "PCl₃(g) → PCl₂* + Cl*", "surface": "H-covered Si(001)-2×1 with rebonded SB steps: a strip of the top layer, three dimers long, that repeats every eight surface spacings. The steps cross its dimer rows, and the lower terrace's first atoms are bonded to their edges. Each dangling bond bears H, except at the reacting site. The site is two neighbouring rebonded atoms at a step's foot (Si and Si), which are bare. What it costs to uncover a site isn't counted. In the equation, * marks a group on the surface.", "molecules": ["phosphorus trichloride"], "series": [{"series": "dissociative adsorption, as the face changes (reaction: PCl₃(g) → PCl₂* + Cl*; crystal: Si; cover of the other sites: H)", "what_changes": "the face", "here": "(001)-2×1 with rebonded SB steps, at two neighbouring rebonded atoms at a step's foot (bare Si and bare Si)"}, {"series": "dissociative adsorption, as the reaction changes (crystal: Si; face: (001)-2×1 with rebonded SB steps; cover of the other sites: H; at two neighbouring rebonded atoms at a step's foot (bare Si and bare Si))", "what_changes": "the reaction", "here": "PCl₃(g) → PCl₂* + Cl*"}], "method": {"slab": "The slab has 7 atomic layers, and was built at the bulk's r²SCAN+rVV10 lattice constants. Its lowest two layers are held, as is the underside's ending of H. The top's reconstruction and cover were chosen, and weren't tested against others. For this record DFT relaxed all but the 128 held atoms of the slab's 294 (Si₂₀₄H₉₀), in a periodic cell of 15.37 by 30.75 Å at 90° (4.73 nm²) that is 25 Å high.", "dft": "Plane-wave PAW DFT in our DFT code, with a cutoff of 510 eV (around which the plane waves fade out), the single k-point (0.25, 0.25), Gaussian smearing of 0.02 eV and a dipole correction. Each gas is one molecule in a box, at the same cutoff. Structures were converged on r²SCAN+rVV10's own forces, to 0.03 eV/Å unless a doubt says otherwise, by our optimiser, in which a learned potential only chooses the next point. Each energy is then a single point with a search for lower electronic states, magnetic ones included. The values in HSE06-D3(BJ), rev-vdW-DF2, RPBE and ωB97M-V are such single points on r²SCAN+rVV10's structures, and not those methods' own minima or saddles. RPBE has no dispersion term, so can put a state that dispersion binds, as it does a large adsorbed molecule, far too high.", "search": "Paths were searched with the potential PET-MAD (PET-MAD-S 1.6, learned from r²SCAN without spin), with D3(BJ) added. From 2 choices of reacting atoms it relaxed 112 poses with the bonds half made, tried to climb from 20 of them to saddles, and drove the bonds from 10 other starts, and found 9 paths, repeats included. One of the lowest paths was then tried in DFT. A lower path, or another reaction altogether, may exist. Any barrier between the gas and the path's start wasn't searched for in DFT.", "zero_point_terms": "They are harmonic, from the vibrations of 11 atoms at and around the reacting bonds, with all the others held. Each is for r²SCAN+rVV10's own states, and needn't suit a method whose value is between others."}, "known_errors": ["This sort of step missed our check against measurements. Against 3 measured activation energies of hydrides' and HCl's sticking on Si(001) and Ge(001), with zero-point terms added and the lowest of our mechanisms for each, r²SCAN+rVV10 was off by 0.33 eV on average (98% of their mean size), and too low in each. On the same structures the error was 0.26 eV (77%) in HSE06-D3(BJ), 0.21 eV (62%) in rev-vdW-DF2, 0.19 eV (57%) in RPBE. An apparent activation energy of sticking is only a rough measure of the saddle's energy from the gas.", "In 94 random steps of this kind, a second search with two to four times the tries found a path more than 0.1 eV lower, or one with no barrier, in 6, where barriers averaged 1.0 eV. Six slower ones hadn't ended, and neither search can find a mechanism that wasn't among its routes.", "On our structures, mostly of non-metals, VASP's single points repeated 133 of r²SCAN+rVV10's barriers to 0.008 eV on average (1% of their mean size), and 159 reaction energies to 0.012 eV (1%). A finer k-mesh moved such values by under 0.01 eV on average (under 1%), and by 0.17 eV at most.", "Energies are electronic ones, extrapolated to no smearing, with no zero-point, thermal or entropy terms and no spin–orbit coupling. They hold for this slab and coverage, and the slab's size wasn't varied for this case."], "reacting_bonds": {"site_and_mechanism": "PCl₂ goes to a surface Si atom and Cl to the other", "bonds_to_form": ["P295–Si23", "Cl296–Si24"], "bonds_to_break": ["P295–Cl296"]}, "outcome": "No barrier was found along this path. DFT followed it downhill to the reacted state. It starts 0.27 eV below the reactants apart, with the gas's nearest atom 4.0 Å from one of the surface's. The gas can also stay whole, as the adsorbed complex, and the barrier from that is unknown.", "values": [{"quantity": "barrier from the path's start to its end", "definition": "No saddle was found, in r²SCAN+rVV10. The other methods didn't test that.", "eV": {"r²SCAN+rVV10": 0.0}}, {"quantity": "adsorption energy", "definition": "The energy of the adsorbed complex less that of the reactants apart. It's negative where the gas binds. In that state Si23–P295 formed already, though none of the step's bonds has parted. Only places near the reacting sites were searched.", "eV": {"r²SCAN+rVV10": -1.55, "HSE06-D3(BJ)": -1.7, "rev-vdW-DF2": -1.67, "RPBE": -0.5, "ωB97M-V": -1.68}, "agreement": "The slab's 4 methods with dispersion agree on the sign, and span 0.15 eV, or 10% of r²SCAN+rVV10's value. RPBE, without dispersion, has the same sign as r²SCAN+rVV10.", "zero_point_term_to_add_eV": {"r²SCAN+rVV10": 0.02}}, {"quantity": "reaction energy", "definition": "The energy of the path's end less that of the reactants apart. It's negative where the step releases energy. The product is the minimum in which this path ends, and may not be the lowest.", "eV": {"r²SCAN+rVV10": -3.39, "HSE06-D3(BJ)": -3.62, "rev-vdW-DF2": -3.35, "RPBE": -2.5, "ωB97M-V": -3.84}, "agreement": "The slab's 4 methods with dispersion agree on the sign, and span 0.49 eV, or 14% of r²SCAN+rVV10's value. RPBE, without dispersion, has the same sign as r²SCAN+rVV10.", "zero_point_term_to_add_eV": {"r²SCAN+rVV10": 0.04}}], "states": {"about": "All of these are r²SCAN+rVV10's, unless a key names another method. An atom's number is its place in the cell, and a bonded neighbour is any atom within about 1.3 times the sum of the covalent radii, which at a saddle can be a mere contact. Energies count from the surface before the step, with any arriving gas far away. Bader's charges are left out where their basins were doubtful, and on a slab with covalent bonds between like atoms, where their signs can mislead. Löwdin's are on another scale, and are too positive by the electrons that their orbitals miss, as their mean shows. Atoms' moments are Hirshfeld's. A slab's gap and edges are those of the whole thin slab at its k-points, surface states and underside included, so they aren't the material's own. Those points omit Γ, so they can overstate even the slab's gap, and serve only to compare states. Where a molecule has no bound empty level, its LUMO is a state of its box. The dipole is the whole cell's, and is positive where its positive end is on top.", "in_order": [{"state": "the surface before the step", "is": "a minimum", "bonded_neighbours_Å": {"Si23": "Si55 2.37, Si54 2.38, Si27 2.50", "Si24": "Si55 2.37, Si56 2.38, Si28 2.50"}, "loewdin_charges_e": {"Si23": 0.04, "Si24": 0.04, "mean of all atoms": 0.04}, "moments_muB": {"cell": 0.0, "Si24": -0.59, "Si23": 0.59}, "gap_eV": {"r²SCAN+rVV10": 1.2, "HSE06-D3(BJ)": 1.56}, "band_edges_from_the_vacuum_eV": {"r²SCAN+rVV10": {"highest_filled": -5.09, "lowest_empty": -3.89}, "HSE06-D3(BJ)": {"highest_filled": -5.27, "lowest_empty": -3.71}}, "dipole_e_Å": 0.45}, {"state": "the arriving gas", "is": "a molecule of PCl₃", "lengths_Å": {"P295–Cl296": 2.06}, "bonded_neighbours_Å": {"P295": "Cl296 2.06, Cl297 2.06, Cl298 2.06", "Cl296": "P295 2.06"}, "loewdin_charges_e": {"P295": 0.76, "Cl296": -0.16, "mean of all atoms": 0.07}, "homo_lumo_gap_eV": {"r²SCAN+rVV10": 5.21, "HSE06-D3(BJ)": 6.04}}, {"state": "the adsorbed complex", "is": "a minimum off the path, the lowest that was found with the gas whole, which may lie at another site", "energy_eV": -1.55, "lengths_Å": {"P295–Cl296": 2.29, "P295–Si23": 2.43, "P295–Si24": 2.45}, "bonded_neighbours_Å": {"Si23": "Si55 2.38, Si54 2.46, Si27 2.49, P295 2.43", "Si24": "Si55 2.38, Si56 2.46, Si28 2.50, P295 2.45", "P295": "Cl298 2.07, Cl296 2.29, Cl297 2.29, Si23 2.43, Si24 2.45", "Cl296": "P295 2.29"}, "loewdin_charges_e": {"Si23": 0.16, "Si24": 0.16, "P295": 0.65, "Cl296": -0.33, "mean of all atoms": 0.04}, "gap_eV": {"r²SCAN+rVV10": 1.41, "HSE06-D3(BJ)": 1.86}, "dipole_e_Å": 0.13, "other_bonds_since_the_reactants": "Si24–P295 formed"}, {"state": "the path's start", "is": "no minimum, but the point from which DFT's free relaxation began, as the potential's search placed it", "energy_eV": -0.27, "lengths_Å": {"P295–Si23": 4.03, "Cl296–Si24": 4.47, "P295–Cl296": 2.06}}, {"state": "the path's end", "is": "a minimum", "energy_eV": -3.39, "lengths_Å": {"P295–Si23": 2.3, "Cl296–Si24": 2.09, "P295–Cl296": 3.82}, "bonded_neighbours_Å": {"Si23": "P295 2.30, Si55 2.39, Si54 2.40, Si27 2.50", "Si24": "Cl296 2.09, Si55 2.39, Si56 2.40, Si28 2.51", "P295": "Cl297 2.08, Cl298 2.09, Si23 2.30", "Cl296": "Si24 2.09"}, "loewdin_charges_e": {"Si23": 0.13, "Si24": 0.38, "P295": 0.46, "Cl296": -0.24, "mean of all atoms": 0.04}, "gap_eV": {"r²SCAN+rVV10": 1.41, "HSE06-D3(BJ)": 1.85}, "dipole_e_Å": 0.21}]}, "structures": {"about": "Positions in Å of the reacting groups and the atoms that hold them, with the vacuum along +z. The slab is periodic in its plane, so two bonded atoms may be printed a cell apart. The minima and saddles are r²SCAN+rVV10's.", "the path's start": "Si23 7.70 10.66 13.69; Si24 11.52 10.65 13.72; Si27 7.75 13.16 13.57; Si28 11.47 13.15 13.57; Si54 5.75 9.87 12.55; Si55 9.62 9.82 12.55; Si56 13.46 9.87 12.56; P295 9.51 10.59 17.29; Cl296 11.26 11.28 18.13; Cl297 9.43 8.70 18.10; Cl298 8.13 11.56 18.47", "the path's end": "Si23 7.70 10.68 13.70; Si24 11.51 10.64 13.71; Si27 7.76 13.17 13.55; Si28 11.47 13.15 13.57; Si54 5.75 9.88 12.56; Si55 9.61 9.83 12.53; Si56 13.46 9.87 12.55; P295 7.70 10.06 15.92; Cl296 11.51 9.94 15.68; Cl297 6.65 8.27 15.68; Cl298 6.20 11.38 16.52"}, "run_times": ["relaxations with the learned potential PET-MAD and D3(BJ) (294 atoms): 71 s on 8 vCPUs (AMD EPYC).", "r²SCAN+rVV10 relaxation in our DFT code, with the learned potential PET-MAD choosing the steps, 5 runs (294 atoms): 147 to 1,146 s each on 16 vCPUs (AMD EPYC, Intel Xeon).", "a run of our DFT code that needed more memory, 7 runs (294 to 298 atoms): 136 to 494 s each on 16 vCPUs (AMD EPYC, Intel Xeon).", "r²SCAN+rVV10 single point in our DFT code, with a search for lower electronic states, 8 runs (294 to 298 atoms): 280 to 881 s each on 32 vCPUs (AMD EPYC, Intel Xeon).", "search for the step's paths with the learned potential PET-MAD and D3(BJ) (298 atoms): 6,576 s on 16 vCPUs (AMD EPYC).", "r²SCAN+rVV10 relaxation of a molecule in our DFT code, with the learned potential PET-MAD choosing the steps (4 atoms): 27 s on 8 vCPUs (AMD EPYC).", "r²SCAN+rVV10 single point of a molecule in our DFT code, with a search for lower electronic states (4 atoms): 20 s on 8 vCPUs (AMD EPYC).", "r²SCAN+rVV10 search for saddles and their ends in our DFT code, with the learned potential PET-MAD choosing the steps (298 atoms): 1,904 s on 32 vCPUs (Intel Xeon).", "r²SCAN+rVV10 relaxation in our DFT code, with the learned potential PET-MAD choosing the steps (298 atoms): 568 s on 32 vCPUs (Intel Xeon).", "rev-vdW-DF2 single point of a molecule in our DFT code, with a search for lower electronic states (4 atoms): 22 s on 8 vCPUs (AMD EPYC).", "RPBE single point of a molecule in our DFT code, with a search for lower electronic states (4 atoms): 11 s on 8 vCPUs (AMD EPYC).", "HSE06-D3(BJ) single point of a molecule in our DFT code, with a search for lower electronic states (4 atoms): 25 s on 8 vCPUs (AMD EPYC).", "ωB97M-V single point of a molecule in our DFT code, with a search for lower electronic states (4 atoms): 53 s on 8 vCPUs (Intel Xeon).", "rev-vdW-DF2 single point in our DFT code, with a search for lower electronic states (294 atoms): 193 s on 32 vCPUs (AMD EPYC).", "RPBE single point in our DFT code, with a search for lower electronic states (294 atoms): 296 s on 16 vCPUs (AMD EPYC).", "HSE06-D3(BJ) single point in our DFT code, with a search for lower electronic states (294 atoms): 47 s on one H200.", "ωB97M-V single point in our DFT code, with a search for lower electronic states (294 atoms): 289 s on one H200.", "rev-vdW-DF2 single points on 2 structures in our DFT code, with a search for lower electronic states (298 atoms): 505 s on 32 vCPUs (Intel Xeon).", "RPBE single points on 2 structures in our DFT code, with a search for lower electronic states (298 atoms): 1,330 s on 16 vCPUs (Intel Xeon).", "HSE06-D3(BJ) single points on 2 structures in our DFT code, with a search for lower electronic states (298 atoms): 2,471 s on 32 vCPUs (Intel Xeon).", "a run of our DFT code that needed more memory (298 atoms): 4,130 s on 32 vCPUs (Intel Xeon).", "ωB97M-V single points on 2 structures in our DFT code, with a search for lower electronic states (298 atoms): 10,592 s on 60 vCPUs (Intel Xeon).", "r²SCAN+rVV10 force constants by finite differences in our DFT code, 3 runs (294 to 298 atoms): 2,393 to 4,660 s each on 16 vCPUs (AMD EPYC, Intel Xeon).", "r²SCAN+rVV10 force constants by finite differences in our DFT code (4 atoms): 93 s on 8 vCPUs (AMD EPYC)."]}